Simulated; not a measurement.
{"formula": "KMgMnCl6", "space_group": "C2/c", "property": "magnetic ground state among collinear orders", "method": {"name": "r²SCAN+U+rVV10 (U = 1.7 eV on Mn)", "program": "dft", "known_error": "On oxides and halides with a U in our tests, it told rightly whether a magnet has a net moment or is an antiferromagnet in 158 of 184, missed measured ordered moments by 0.3 μB on average, and gave an order to 10 of 11 that really have none. Its competing phases and elements may have used any of our builds. Put on one zero, their energies agreed within 0.13 meV per atom in nine of ten, but about one magnetic run in fifty ended in another state."}, "notes": ["The moments are spins alone, and a site's is that within a sphere whose radius is about 0.4 of its atom's shortest bond.", "A label such as Cl2 counts that element's sites, in the structure's order.", "In our tests on five chlorides and bromides, the gap in r²SCAN with a U was up to 1.5 eV too narrow."], "caution": "Some of these results are doubtful; see the notes after them.", "structure": {"cell": {"a": 6.53, "b": 10.664, "c": 13.592, "beta": 92.51}, "sites": [["K", "4a", 0, 0, 0], ["Mg", "4e", 0, 0.3248, 0.25], ["Mn", "4e", 0, 0.6685, 0.25], ["Cl", "8f", 0.1278, 0.4905, 0.8516], ["Cl", "8f", 0.1758, 0.1829, 0.8471], ["Cl", "8f", 0.1889, 0.1852, 0.3596]], "relaxed_in": "r²SCAN+U+rVV10 (U = 1.7 eV on Mn)", "starting_structure": "a calculated one from the Alexandria database"}, "values": {"magnetic_order": "ferromagnetic", "kind_of_order_is_decided_in_this_method": false, "net_moment_μB_per_formula_unit": 4.0, "magnetisation_T": 0.2, "site_moments_μB": {"Mn": 3.79, "Cl2": -0.04, "Cl3": 0.04, "Cl1": -0.05}, "list_of_orders": [{"order": "spins opposed in none of the Mn–Mn pairs at 6.25 Å and half at 7.61 Å", "energy_meV_per_magnetic_atom": 0.0}, {"order": "spins opposed in none of the Mn–Mn pairs at 6.25 Å and all at 7.61 Å", "energy_meV_per_magnetic_atom": 0.0}, {"order": "parallel spins", "energy_meV_per_magnetic_atom": 0}, {"order": "spins opposed in half of the Mn–Mn pairs at 6.25 Å and none at 7.61 Å", "energy_meV_per_magnetic_atom": 1.0}, {"order": "spins opposed in all of the Mn–Mn pairs at 6.25 Å and all at 7.61 Å", "energy_meV_per_magnetic_atom": 2.1}]}, "ground_state": {"method": "r²SCAN+U+rVV10", "program": "dft", "energy_above_hull_meV_per_atom": 35}, "notes_on_the_results": {"notes": ["By their coarse meshes of k-points, the list's energies can be several meV off.", "The crystal's relaxation began in space group P-31c with 18 atoms in the primitive cell, and didn't keep that symmetry.", "The magnetic order is undecided, since the lowest states are too close to rank with confidence. One of them has opposed spins and no net moment, and the values are for another.", "This is the lowest state found from nine collinear starts. The list's distances and energies, per Mn, are from rougher runs with fewer k-points, on the structure relaxed from parallel spins. The gap depends on the order: in r²SCAN+U+rVV10 and on the same k-points, another state, with opposed spins and no net moment, has a gap that is 0.05 eV wider. In the rougher runs, an opposed order at +1.0 meV per Mn has a gap in r²SCAN+U+rVV10 that is 0.12 eV wider than parallel spins'. The list leaves out further states, from +1.0 up.", "The electrons with a U may settle in several states, and this is the lowest that a search found in this cell."]}}